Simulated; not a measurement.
{"molecule": "RuFCl", "what": "How chlorofluororuthenium ionises, takes up an electron and breaks into ions, in the gas", "formula": "ClFRu", "about": "Each species is calculated as one molecule in vacuum, in its lowest form found. Molecules are chosen to fill series, and some have never been made.", "series": ["The ions of MFCl, in the gas", "The ions of RuClX, in the gas", "The ions of RuFX, in the gas", "The ions of RuFₙCl, in the gas", "The ions of RuF₂₋ₙClₙ, in the gas", "The ions of RuFClₙ, in the gas", "Ions by the loss of F from MFCl, in the gas", "Ions by the loss of X from RuClX, in the gas", "Ions by the loss of F from RuFX, in the gas", "Ions by the loss of F from RuFₙCl, in the gas", "Ions by the loss of F from RuFClₙ, in the gas", "Ions by the loss of Cl from MFCl, in the gas", "Ions by the loss of Cl from RuClX, in the gas", "Ions by the loss of X from RuFX, in the gas", "Ions by the loss of Cl from RuFₙCl, in the gas", "Ions by the loss of Cl from RuFClₙ, in the gas"], "method": {"program": "PySCF 2.15.1, with density fitting. Our own code converges most of its orbitals, by direct minimisation, moves the atoms, and does some of its sums in a faster order.", "structures": "Relaxed in ωB97X-D3(BJ) and def2-TZVP (def2-SVP on C and H past 12 atoms), with core potentials beyond Kr, and with diffuse s and p functions for an anion. Differences of its forces gave the harmonic vibrations. Hirshfeld's charges and spins rest on spherical, spin-restricted Hartree–Fock atoms in their ground configurations, with fractional fillings.", "search": "A neutral's shapes, conformers and spins were searched with the learned potential OrbMol-v2, and then with DFT. Each ion was relaxed in its likely spins, first in def2-SVP, from the neutral's structure, from forms that the potential proposed and, with up to 8 atoms, from stretched and bent ones. It's the lowest form that any start reached, even if its bonds changed. Other isomers weren't searched for, and may lie lower.", "energies": "Differences of single points on those structures, with all electrons and scalar relativity (X2C), in x2c-TZVPPall with diffuse s, p and d functions (on H, x2c-TZVPall with a diffuse s). Each electronic state is the lowest found in ωB97X-D3(BJ), and the other methods start from it. Open shells are unrestricted, and so is a singlet where that was found to lower it. The main method is ωB97M-V, whose VV10 term is added after convergence, and B2GP-PLYP is a double hybrid. Each species has the spin that is lowest in ωB97M-V, unless all three other functionals put another lower. PBE0, and r²SCAN more so, tend to spread a hole or an extra electron too widely, which makes such ions too stable. An anion counts only if it holds its electron, in ωB97M-V and at its own structure, since the energy of one that doesn't depends on the basis.", "CCSD(T)": "On BHandHLYP's determinant of the same state, in x2c-QZVPPall with diffuse s to f functions (on H, x2c-TZVPPall with diffuse s and p). The empty orbitals are cut to the natural ones with fillings over about 10⁻⁴, and MP2 adds the rest. The valence is correlated, with the outer core of groups 1 to 12 and the filled d shell of groups 13 and 14. It isn't extrapolated to a complete basis.", "shared_terms": "Every method's value includes the same spin–orbit shift, from two-component X2C with Boettger's screening, in a split-valence basis, with 30% exact and 70% non-collinear Slater exchange, whose spin part is scaled where a transition metal's spin would otherwise change. In tests that scaling itself lowered a state by up to 0.14 eV (2% of an ionisation energy), and which states had it isn't recorded. The shift can also miss much of a degenerate level's lowering, which matters most in small radicals of heavy metals. Adiabatic values and thresholds are for 0 K, with the same unscaled zero-point energies. Vertical ones have none. An affinity is positive where the anion lies below the neutral.", "neutrals_whose_search_was_refined_in_PBE0-D3(BJ)_in_dft": ["RuCl", "RuF"]}, "checks_against_measurements": ["On 24 measured vertical ionisation energies of transition metals' compounds (d⁰ and d¹⁰ halides and oxides, metallocenes and two carbonyls), ωB97M-V is off by a mean of 0.22 eV (2.3%), which passes the limit of 5% that was set beforehand, as do its trends. It had no case like this one, so this counts as unchecked.", "On 23 measured adiabatic ionisation energies of transition metals' compounds (small oxides, carbonyls, Cp compounds and three monofluorides), ωB97M-V is off by a mean of 0.22 eV (2.9%), which passes the limit of 5% that was set beforehand, as do its trends. It had no case like this one, so this counts as unchecked.", "On 36 measured adiabatic electron affinities of transition metals' compounds (mostly oxides and carbonyls, with only two halides), ωB97M-V is off by a mean of 0.20 eV (9.8%), which passes the limit of 12% that was set beforehand, as do its trends. It had no case like this one, so this counts as unchecked.", "On 14 measured vertical detachment energies (two thirds of them of metal halides' closed-shell anions), ωB97M-V is off by a mean of 0.13 eV (2.7%), but that is too few to judge. It gave no value for 1 more. Its mean signed error is -2.0%, and its largest is 0.22 eV. Its differences between related molecules are 17% off, and 5 of the 5 that are clearly not zero have the right sign. The other methods' mean errors are PBE0-D3(BJ) 11.1% on 14, r²SCAN-D4 15.0% on 14, B2GP-PLYP-D3(BJ) 5.4% on 14, CCSD(T) 1.2% on 14.", "On 16 measured thresholds of dissociative ionisation (of halomethanes, three hydrides and three carbonyls), ωB97M-V is off by a mean of 0.25 eV (2.1%), which passes the limit of 3% that was set beforehand, as do its trends. It had no case like this one, so this counts as unchecked.", "Vertical affinities and the other thresholds have no check of their own."], "check_of_the_search": "120 of these molecules, of up to 25 atoms, were drawn at random and calculated again from other starts, with twice the search. Of 63 main-group ones, 59 kept their ionisation energies and adiabatic affinity within 0.05 eV (about 0.5% of an ionisation energy), and in 1 a value changed by over 0.2 eV or only one search found the ion. Of 57 with a transition metal, 54 kept their ionisation energies and adiabatic affinity within 0.05 eV (about 0.5% of an ionisation energy), and in none a value changed by over 0.2 eV or only one search found the ion.", "check_in_a_second_code": "Psi4 1.11 repeated ωB97M-V's single points for 56 small molecules drawn at random, from its own first guess and with no search for the electronic state. Of 99 adiabatic ionisation energies and affinities, 88 agree within 0.02 eV (about 0.2% of an ionisation energy, or 1% of an affinity), and 9 differ by over 0.1 eV. In 8 of those Psi4's total energies are the higher, as they would be if it stopped in a higher state. The median difference is 0.3 meV. ", "ionisation": {"vertical_ionisation_energy": {"eV": {"ωB97M-V": 10.58, "PBE0-D3(BJ)": 10.29, "r²SCAN-D4": 10.04, "B2GP-PLYP-D3(BJ)": 10.35, "CCSD(T)": 10.31}, "agreement": "They agree on its sign, and span 0.54 eV (5% of ωB97M-V's).", "of_which_eV": {"spin–orbit": 0.03}}, "adiabatic_ionisation_energy": {"eV": {"ωB97M-V": 10.1, "PBE0-D3(BJ)": 10.01, "r²SCAN-D4": 9.8, "B2GP-PLYP-D3(BJ)": 10.06, "CCSD(T)": 10.16}, "agreement": "They agree on its sign, and span 0.36 eV (4% of ωB97M-V's).", "of_which_eV": {"zero-point": 0.01, "spin–orbit": -0.12}}, "the_ion's_relaxation_from_the_neutral's_structure_in_ωB97M-V_eV": -0.34, "the_orbital_that_is_emptied_in_ωB97M-V": {"percent_on": {"Ru 4d": 100}, "rms_radius_Å": 1.0, "without_that_electron_it_is_a": "sextet"}}, "attachment": {"vertical_electron_affinity": {"eV": {"ωB97M-V": 2.26, "PBE0-D3(BJ)": 2.07, "r²SCAN-D4": 2.1, "B2GP-PLYP-D3(BJ)": 2.25, "CCSD(T)": 2.24}, "agreement": "They agree on its sign, and span 0.19 eV (8% of ωB97M-V's).", "of_which_eV": {"spin–orbit": 0.01}}, "adiabatic_electron_affinity": {"eV": {"ωB97M-V": 2.36, "PBE0-D3(BJ)": 2.14, "r²SCAN-D4": 2.16, "B2GP-PLYP-D3(BJ)": 2.33, "CCSD(T)": 2.32}, "agreement": "They agree on its sign, and span 0.22 eV (9% of ωB97M-V's).", "of_which_eV": {"zero-point": 0.01, "spin–orbit": 0.01}}, "anion's_vertical_detachment_energy": {"eV": {"ωB97M-V": 2.44, "PBE0-D3(BJ)": 2.25, "r²SCAN-D4": 2.27, "B2GP-PLYP-D3(BJ)": 2.42, "CCSD(T)": 2.41}, "agreement": "They agree on its sign, and span 0.19 eV (8% of ωB97M-V's).", "of_which_eV": {"spin–orbit": 0.01}}, "the_ion's_relaxation_from_the_neutral's_structure_in_ωB97M-V_eV": -0.1, "the_extra_electron's_orbital_in_the_relaxed_anion_in_ωB97M-V": {"percent_on": {"Ru 4d": 51, "Ru 5s": 43}, "rms_radius_Å": 1.6, "without_that_electron_it_is_a": "quintet"}}, "breaking": {"a_threshold_is": "The least energy that an electron has to bring, for two parts at rest in their lowest forms. An ion can appear later than that, since no barrier or rate of breaking is calculated, and attachment happens only at the molecule's resonances, which aren't calculated either. A negative threshold means that the step gives out energy. To break a bond into neutrals or an ion pair, an electron usually has to excite the molecule first, which can take several eV more than the energy given. Only the breaks that are listed were calculated, and another, such as one within a ligand or the loss of H2 or HX, may need less.", "breaks": [{"parts": [{"species": "RuCl", "name": "ruthenium monochloride", "spins": {"RuCl": "quartet", "RuCl⁺": "quintet", "RuCl⁻": "quintet"}, "in_ωB97M-V_eV": {"adiabatic ionisation energy": 8.3, "adiabatic electron affinity": 1.24}}, {"species": "F", "name": "fluorine atom", "spins": {"F": "doublet", "F⁺": "triplet", "F⁻": "singlet"}, "in_ωB97M-V_eV": {"adiabatic ionisation energy": 17.43, "adiabatic electron affinity": 3.34}}], "thresholds": [{"bond dissociation energy at 0 K": "RuFCl → RuCl + F", "eV": {"ωB97M-V": 4.72, "PBE0-D3(BJ)": 4.81, "r²SCAN-D4": 5.12, "B2GP-PLYP-D3(BJ)": 4.83, "CCSD(T)": 4.99}, "agreement": "They agree on its sign, and span 0.40 eV (8% of ωB97M-V's).", "of_which_eV": {"zero-point": -0.05, "spin–orbit": -0.16}}, {"dissociative ionisation": "e⁻ + RuFCl → RuCl⁺ + F + 2 e⁻", "eV": {"ωB97M-V": 13.02, "PBE0-D3(BJ)": 12.96, "r²SCAN-D4": 13.18, "B2GP-PLYP-D3(BJ)": 13.01, "CCSD(T)": 13.11}, "agreement": "They agree on its sign, and span 0.22 eV (2% of ωB97M-V's).", "of_which_eV": {"zero-point": -0.05, "spin–orbit": 0.0}, "dissociation_energy_of_RuFCl⁺_into_these_in_ωB97M-V_eV": 2.92}, {"dissociative ionisation": "e⁻ + RuFCl → RuCl + F⁺ + 2 e⁻", "eV": {"ωB97M-V": 22.15, "PBE0-D3(BJ)": 22.24, "r²SCAN-D4": 22.65, "B2GP-PLYP-D3(BJ)": 22.2, "CCSD(T)": 22.32}, "agreement": "They agree on its sign, and span 0.50 eV (2% of ωB97M-V's).", "of_which_eV": {"zero-point": -0.05, "spin–orbit": -0.16}, "dissociation_energy_of_RuFCl⁺_into_these_in_ωB97M-V_eV": 12.05}, {"dissociative attachment": "e⁻ + RuFCl → RuCl⁻ + F", "eV": {"ωB97M-V": 3.48, "PBE0-D3(BJ)": 3.48, "r²SCAN-D4": 3.62, "B2GP-PLYP-D3(BJ)": 3.43, "CCSD(T)": 3.42}, "agreement": "They agree on its sign, and span 0.20 eV (6% of ωB97M-V's).", "of_which_eV": {"zero-point": -0.06, "spin–orbit": -0.01}, "dissociation_energy_of_RuFCl⁻_into_these_in_ωB97M-V_eV": 5.85}, {"dissociative attachment": "e⁻ + RuFCl → RuCl + F⁻", "eV": {"ωB97M-V": 1.39, "PBE0-D3(BJ)": 1.59, "r²SCAN-D4": 1.84, "B2GP-PLYP-D3(BJ)": 1.48, "CCSD(T)": 1.65}, "agreement": "They agree on its sign, and span 0.45 eV (32% of ωB97M-V's).", "of_which_eV": {"zero-point": -0.05, "spin–orbit": -0.16}, "dissociation_energy_of_RuFCl⁻_into_these_in_ωB97M-V_eV": 3.75}, {"ion pair": "e⁻ + RuFCl → RuCl⁺ + F⁻ + e⁻", "eV": {"ωB97M-V": 9.69, "PBE0-D3(BJ)": 9.74, "r²SCAN-D4": 9.89, "B2GP-PLYP-D3(BJ)": 9.65, "CCSD(T)": 9.77}, "agreement": "They agree on its sign, and span 0.24 eV (2% of ωB97M-V's).", "of_which_eV": {"zero-point": -0.05, "spin–orbit": 0.0}}]}, {"parts": [{"species": "RuF", "name": "ruthenium monofluoride", "spins": {"RuF": "quartet", "RuF⁺": "quintet", "RuF⁻": "quintet"}, "in_ωB97M-V_eV": {"adiabatic ionisation energy": 8.32, "adiabatic electron affinity": 1.13}}, {"species": "Cl", "name": "chlorine atom", "spins": {"Cl": "doublet", "Cl⁺": "triplet", "Cl⁻": "singlet"}, "in_ωB97M-V_eV": {"adiabatic ionisation energy": 12.99, "adiabatic electron affinity": 3.59}}], "thresholds": [{"bond dissociation energy at 0 K": "RuFCl → RuF + Cl", "eV": {"ωB97M-V": 4.11, "PBE0-D3(BJ)": 4.31, "r²SCAN-D4": 4.5, "B2GP-PLYP-D3(BJ)": 4.23, "CCSD(T)": 4.37}, "agreement": "They agree on its sign, and span 0.39 eV (9% of ωB97M-V's).", "of_which_eV": {"zero-point": -0.04, "spin–orbit": -0.2}}, {"dissociative ionisation": "e⁻ + RuFCl → RuF⁺ + Cl + 2 e⁻", "eV": {"ωB97M-V": 12.43, "PBE0-D3(BJ)": 12.52, "r²SCAN-D4": 12.66, "B2GP-PLYP-D3(BJ)": 12.44, "CCSD(T)": 12.5}, "agreement": "They agree on its sign, and span 0.23 eV (2% of ωB97M-V's).", "of_which_eV": {"zero-point": -0.03, "spin–orbit": -0.04}, "dissociation_energy_of_RuFCl⁺_into_these_in_ωB97M-V_eV": 2.32}, {"dissociative ionisation": "e⁻ + RuFCl → RuF + Cl⁺ + 2 e⁻", "eV": {"ωB97M-V": 17.1, "PBE0-D3(BJ)": 17.28, "r²SCAN-D4": 17.53, "B2GP-PLYP-D3(BJ)": 17.12, "CCSD(T)": 17.27}, "agreement": "They agree on its sign, and span 0.43 eV (3% of ωB97M-V's).", "of_which_eV": {"zero-point": -0.04, "spin–orbit": -0.18}, "dissociation_energy_of_RuFCl⁺_into_these_in_ωB97M-V_eV": 6.99}, {"dissociative attachment": "e⁻ + RuFCl → RuF⁻ + Cl", "eV": {"ωB97M-V": 2.98, "PBE0-D3(BJ)": 3.06, "r²SCAN-D4": 3.05, "B2GP-PLYP-D3(BJ)": 2.91, "CCSD(T)": 2.8}, "agreement": "They agree on its sign, and span 0.26 eV (9% of ωB97M-V's).", "of_which_eV": {"zero-point": -0.05, "spin–orbit": -0.05}, "dissociation_energy_of_RuFCl⁻_into_these_in_ωB97M-V_eV": 5.35}, {"dissociative attachment": "e⁻ + RuFCl → RuF + Cl⁻", "eV": {"ωB97M-V": 0.52, "PBE0-D3(BJ)": 0.79, "r²SCAN-D4": 0.93, "B2GP-PLYP-D3(BJ)": 0.73, "CCSD(T)": 0.84}, "agreement": "They agree on its sign, and span 0.41 eV (79% of ωB97M-V's).", "of_which_eV": {"zero-point": -0.04, "spin–orbit": -0.16}, "dissociation_energy_of_RuFCl⁻_into_these_in_ωB97M-V_eV": 2.89}, {"ion pair": "e⁻ + RuFCl → RuF⁺ + Cl⁻ + e⁻", "eV": {"ωB97M-V": 8.84, "PBE0-D3(BJ)": 9.0, "r²SCAN-D4": 9.09, "B2GP-PLYP-D3(BJ)": 8.93, "CCSD(T)": 8.98}, "agreement": "They agree on its sign, and span 0.25 eV (3% of ωB97M-V's).", "of_which_eV": {"zero-point": -0.03, "spin–orbit": 0.0}}]}], "notes": ["In ωB97M-V the lowest dissociative ionisation here is e⁻ + RuFCl → RuF⁺ + Cl + 2 e⁻, at 12.43 eV. It's the lowest in the other methods too.", "In ωB97M-V the lowest dissociative attachment here is e⁻ + RuFCl → RuF + Cl⁻, at 0.52 eV. It's the lowest in the other methods too."]}, "structures": [{"species": "RuFCl", "spin": "quintet", "⟨S²⟩_in_ωB97M-V": 6.01, "spins_relaxed": ["singlet", "triplet", "quintet"], "starts_relaxed": {"by the learned potential": 26, "by DFT": 15}, "in_ωB97X-D3(BJ)": {"parts": [{"part": "Ru", "count": 1, "Hirshfeld_charge_e": 0.61, "Hirshfeld_spin": 3.53}, {"part": "F", "count": 1, "distances_Å": {"Ru–F": 1.883}, "Hirshfeld_charge_e": -0.33, "Hirshfeld_spin": 0.22}, {"part": "Cl", "count": 1, "distances_Å": {"Ru–Cl": 2.232}, "Hirshfeld_charge_e": -0.28, "Hirshfeld_spin": 0.25}], "angles_degrees": {"Cl–Ru–F": [180]}, "zero_point_energy_eV": 0.075, "harmonic_wavenumbers_cm⁻¹": "92 95 397 633", "atoms_Å": "Ru 0.000 0.000 0.000; F -1.136 -1.418 -0.494; Cl 1.344 1.688 0.574"}}, {"species": "RuFCl⁺", "spin": "quartet", "⟨S²⟩_in_ωB97M-V": 3.76, "spins_relaxed": ["doublet", "quartet", "sextet"], "electronic_energies_of_other_low_spins_over_this_one_eV": {"sextet": {"ωB97M-V": 0.21, "PBE0-D3(BJ)": 0.04, "r²SCAN-D4": 0.01, "B2GP-PLYP-D3(BJ)": 0.07}, "doublet": {"ωB97M-V": 0.47, "PBE0-D3(BJ)": 0.5, "r²SCAN-D4": 0.48, "B2GP-PLYP-D3(BJ)": 0.53, "note": "This is a mixture of spins (⟨S²⟩ is 1.45 in ωB97M-V), so the pure doublet's gap may differ much."}}, "starts_relaxed": {"by the learned potential": 54, "by DFT": 22}, "in_ωB97X-D3(BJ)": {"parts": [{"part": "Ru", "count": 1, "Hirshfeld_charge_e": 1.02, "Hirshfeld_spin": 2.52}, {"part": "F", "count": 1, "distances_Å": {"Ru–F": 1.773}, "Hirshfeld_charge_e": -0.12, "Hirshfeld_spin": 0.2}, {"part": "Cl", "count": 1, "distances_Å": {"Ru–Cl": 2.108}, "Hirshfeld_charge_e": 0.09, "Hirshfeld_spin": 0.28}], "angles_degrees": {"Cl–Ru–F": [116]}, "zero_point_energy_eV": 0.085, "harmonic_wavenumbers_cm⁻¹": "132 488 754", "atoms_Å": "Ru 0.000 0.000 0.000; F -1.642 -0.668 0.013; Cl 0.231 1.870 0.946"}}, {"species": "RuFCl⁻", "spin": "quartet", "⟨S²⟩_in_ωB97M-V": 3.77, "spins_relaxed": ["doublet", "quartet", "sextet"], "starts_relaxed": {"by the learned potential": 40, "by DFT": 15}, "in_ωB97X-D3(BJ)": {"parts": [{"part": "Ru", "count": 1, "Hirshfeld_charge_e": -0.08, "Hirshfeld_spin": 2.75}, {"part": "F", "count": 1, "distances_Å": {"Ru–F": 1.967}, "Hirshfeld_charge_e": -0.45, "Hirshfeld_spin": 0.12}, {"part": "Cl", "count": 1, "distances_Å": {"Ru–Cl": 2.3}, "Hirshfeld_charge_e": -0.47, "Hirshfeld_spin": 0.13}], "angles_degrees": {"Cl–Ru–F": [180]}, "zero_point_energy_eV": 0.064, "harmonic_wavenumbers_cm⁻¹": "104 105 320 503", "atoms_Å": "Ru 0.000 0.000 0.000; F 0.390 1.598 -1.079; Cl -0.457 -1.869 1.260"}}], "run_times": ["search over shapes, conformers and spins, with the learned potential OrbMol-v2 (3 atoms): 9 s on 4 vCPUs (Intel Xeon).", "ωB97X-D3(BJ) relaxations of a neutral species, with its vibrations, and its single points in four functionals and with spin–orbit coupling, and its ions at that structure, its Hartree–Fock orbitals and its dipole in small fields, in PySCF, 5 runs (1 to 3 atoms): 14 to 486 s each on 4 vCPUs (AMD EPYC).", "CCSD(T) in a quadruple-zeta basis, in PySCF, 12 runs (2 to 3 atoms): 40 to 368 s each on 8 vCPUs (AMD EPYC, Intel Xeon).", "search over the ions' shapes, conformers and spins, with the learned potential OrbMol-v2 (3 atoms): 24 s on 4 vCPUs (AMD EPYC).", "ωB97X-D3(BJ) relaxations of a cation, with its vibrations, and its single points in four functionals and with spin–orbit coupling, in PySCF, 5 runs (1 to 3 atoms): 10 to 664 s each on 4 vCPUs (AMD EPYC).", "ωB97X-D3(BJ) relaxations of an anion, with its vibrations, and its single points in four functionals and with spin–orbit coupling, in PySCF, 5 runs (1 to 3 atoms): 13 to 429 s each on 4 vCPUs (AMD EPYC, Intel Xeon).", "CCSD(T) in a quadruple-zeta basis, in PySCF, 6 runs (1 atoms): 6 to 10 s each on 4 vCPUs (AMD EPYC)."]}